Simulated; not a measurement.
{"formula": "Ca2Ir3In9", "space_group": "Cmcm", "property": "relaxed structure and formation energy", "method": {"name": "r²SCAN", "program": "dft", "known_error": "On alloys and other crystals with few anions or none in our tests, it missed measured formation enthalpies by 0.05 eV per atom and volumes by 1.5% on average. Its competing phases and elements may have used any of our builds. Put on one zero, their energies agreed within 0.13 meV per atom in nine of ten, but about one magnetic run in fifty ended in another state."}, "notes": ["A learned potential took the relaxation's first steps, and DFT finished it. No distortion of lower symmetry was looked for, except any that an order of spins or orbitals brings, so the crystal may be unstable against one.", "The values with spin–orbit coupling rest on a further run, with no atom moved. All the others leave it out.", "The hull is built from a list of measured and predicted phases of these elements, in the same method. Most of those were relaxed by a learned potential and then loosely by DFT, which in a few left the potential's cell as it was.", "In our tests the cohesive energies of 22 transition metals missed by 0.4 eV per atom on average, and a compound carries its elements' errors in proportion.", "The states at the Fermi level are averaged over about 0.1 eV.", "A label such as Ir1 counts that element's sites, in the structure's order.", "The formation energy is relative to fcc Ca, fcc Ir and tetragonal In.", "Our list of phases has no other structure of this formula, so none was compared."], "structure": {"cell": {"a": 14.044, "b": 8.141, "c": 10.472}, "sites": [["Ca", "8g", 0.1645, 0.1664, 0.25], ["Ir", "4a", 0, 0, 0], ["Ir", "8e", 0.3295, 0, 0], ["In", "4c", 0, 0.8868, 0.25], ["In", "8f", 0, 0.3301, 0.0619], ["In", "8g", 0.1114, 0.5517, 0.25], ["In", "16h", 0.1688, 0.1654, 0.574]], "relaxed_in": "r²SCAN", "before_relaxation": {"source": "a guess, made by putting other elements into another crystal's structure, and relaxing or resizing it with learned potentials", "space_group": "Cmcm", "cell": {"a": 14.043, "b": 8.175, "c": 10.394}, "sites": [["Ca", "8g", 0.1643, 0.1641, 0.25], ["Ir", "4a", 0, 0, 0], ["Ir", "8e", 0.3283, 0, 0], ["In", "4c", 0, 0.8847, 0.25], ["In", "8f", 0, 0.3307, 0.064], ["In", "8g", 0.1116, 0.5505, 0.25], ["In", "16h", 0.1683, 0.1665, 0.5745]]}}, "values": {"formation_energy_eV_per_atom": -0.434, "energy_above_hull_meV_per_atom": 6, "cohesive_energy_eV_per_atom": 3.8, "band_gap_eV": 0.0, "states_at_fermi_level_per_eV_per_atom": 0.39, "unenhanced_sommerfeld_coefficient_mJ_per_K2_per_mol_of_atoms": 0.93, "density_g_per_cm3": 9.38, "volume_Å3_per_atom": 21.38, "magnetic_order": "none", "formation_energy_with_spin_orbit_eV_per_atom": -0.43, "band_gap_with_spin_orbit_eV": 0.0, "states_at_fermi_level_with_spin_orbit_per_eV_per_atom": 0.39, "dimensions_of_bonding": 3, "is_polar": false, "nearest_neighbours_Å": {"Ir–In": 2.74, "Ca–In": 3.22}, "neighbours": {"Ca": "11 In at 3.22 to 3.39 Å", "Ir1 and Ir2": "8 In at 2.74 to 2.84 Å", "In1 and In3": "2 Ir at 2.78 Å, 6 In at 3.03 to 3.14 Å and 2 Ca at 3.22 to 3.28 Å", "In2": "3 Ir (1 at 2.76 and 2 at 2.84 Å), 5 In (1 at 3.06, 2 at 3.07 and 2 at 3.10 Å) and 2 Ca at 3.32 Å", "In4": "3 Ir (1 at 2.74 and 2 at 2.83 Å), 5 In at 3.03 to 3.11 Å and 3 Ca (1 at 3.27, 1 at 3.28 and 1 at 3.39 Å)"}, "shortest_distances_of_other_pairs_Å": {"Ca–Ir": 3.75}, "lowest_mixture_of_other_formulas": [{"formula": "CaIrIn4", "space_group": "Pmma", "share_of_atoms": 0.643, "formation_energy_eV_per_atom": -0.466, "structure_is_from": "the Materials Project"}, {"formula": "IrIn2", "space_group": "Fm-3m", "share_of_atoms": 0.214, "formation_energy_eV_per_atom": -0.282, "structure_is_from": "Alexandria"}, {"formula": "CaIrIn2", "space_group": "Pnma", "share_of_atoms": 0.143, "formation_energy_eV_per_atom": -0.56, "structure_is_from": "the Materials Project"}], "energy_above_that_mixture_meV_per_atom": 6}, "notes_on_the_results": {"notes": ["The relaxed crystal is itself among the listed phases, one built by analogy with a form of Ca₂Ir₃Al₉.", "No lower state came from starting with parallel or opposed spins."]}, "run_times": {"relaxation_and_ground_state": ["The learned potential PET-MAD, first guess at the structure, which DFT may not use (28 atoms): 11 s on 4 vCPUs (Intel Xeon).", "r²SCAN single point, 13 runs: from 9 s (28 atoms, 60 k-points, light settings) to 77 s (28 atoms, 60 k-points, spin-polarised, light settings) on 16 vCPUs (Intel Xeon), summing to 7.6 min.", "r²SCAN relaxation (28 atoms, 72 k-points, 5 steps): 11 s on 16 vCPUs (AMD EPYC).", "r²SCAN single point with band energies (28 atoms, 96 k-points, bands at 91 k-points): 76 s on 16 vCPUs (Intel Xeon).", "r²SCAN single point with density of states (28 atoms, 36 k-points, 288-point k-mesh for the density of states): 59 s on 16 vCPUs (Intel Xeon).", "r²SCAN+SOC single point with density of states (28 atoms, 36 k-points, 288-point k-mesh for the density of states): 2.7 min on 16 vCPUs (Intel Xeon).", "Together these used 3.4 vCPU-hours."]}}